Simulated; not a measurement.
{"formula": "LaB2O4Cl", "space_group": "P-1", "property": "orbital make-up of the electronic states", "method": {"name": "r²SCAN, with Löwdin's projections of the states", "program": "our DFT code", "known_error": "In our tests on 61 crystals, our DFT code and VASP agreed within 0.05 eV on a centre and 1 point on a share nine times in ten, but another choice of orbitals often changes a share by 10 to 60% of itself, and typically moves a centre by 0.1 eV, or by 0.3 for an early metal's d and 0.7 for a metal's p."}, "notes": ["Our DFT code projects the states on free atoms' orbitals, made orthogonal by Löwdin's method, and our own script averages over energy, so counts and shares are approximate.", "A shell's centre is the mean energy of the middle 80% of its filled states, over all its element's atoms, and its marks are the means around their 10% and 90% points. Its count includes its share of the bonds, so a formally empty shell has one too.", "What a shell has below the lowest energy that is counted, as in the 2s bands of N, O and F, is left out, so its count can be short.", "Energies are from the valence-band top, and states are counted down to −12 eV. A shell may have gaps between its marks, so its centre is a mean and needn't be a level. Weight in a distant band can pull a mark far out, and the centre too.", "The shares of the highest filled and the lowest empty state are means over any states that are degenerate with them. Those within 0.3 eV can differ, since a flatter band nearby can outweigh that state.", "The rest of the states lies in shells that aren't named, such as most elements' outer s, or in no orbital, as between the atoms. Most metals' empty p shells aren't projected on, so their neighbours' counts and shares take in part of that weight.", "The d shell of La is wide enough to take in part of the neighbours' states, so its weight in the filled states can be too high.", "The f shell of La is empty in the free atom, so its count is mixed in from other states, and its weight in the filled states depends much on the projection.", "r²SCAN puts the empty f levels of La too low, so their share of the lowest empty states can be too high.", "The remaining notes are on the crystal's structure and ground state.", "The gap in r²SCAN is typically 20 to 30% too narrow, by our tests."], "structure": {"cell": {"a": 4.238, "b": 6.629, "c": 8.203, "alpha": 82.04, "beta": 89.29, "gamma": 72.12}, "sites": [["La", "2i", 0.2137, 0.0321, 0.2219], ["B", "2i", 0.1662, 0.3502, 0.8539], ["B", "2i", 0.4368, 0.4378, 0.1919], ["O", "2i", 0.0992, 0.4649, 0.1756], ["O", "2i", 0.1617, 0.1547, 0.9201], ["O", "2i", 0.366, 0.7626, 0.7926], ["O", "2i", 0.4773, 0.3752, 0.8199], ["Cl", "2i", 0.1479, 0.2028, 0.543]], "relaxed_in": "r²SCAN", "starting_structure": "a measured one from the Crystallography Open Database"}, "values": {"filled_shells": {"La 5d": {"electrons_per_atom": 1.1, "centre_eV": -2.61, "lower_mark_eV": -5.2, "upper_mark_eV": -1.0}, "La 4f": {"electrons_per_atom": 0.2, "centre_eV": -1.75, "lower_mark_eV": -4.4, "upper_mark_eV": -0.6}, "B 2p": {"electrons_per_atom": 1.1, "centre_eV": -5.3, "lower_mark_eV": -8.2, "upper_mark_eV": -2.6}, "O 2p": {"electrons_per_atom": 4.8, "centre_eV": -3.27, "lower_mark_eV": -7.6, "upper_mark_eV": -1.0}, "Cl 3p": {"electrons_per_atom": 5.4, "centre_eV": -1.03, "lower_mark_eV": -2.1, "upper_mark_eV": -0.3}}, "shares_within_0.3_eV_of_the_valence_band_top_percent": {"Cl 3p": 90, "O 2p": 7, "La 5d": 1, "La 4f": 1, "the rest": 1}, "shares_within_0.3_eV_of_the_conduction_band_bottom_percent": {"La 4f": 97, "La 5d": 1, "O 2p": 1}, "shares_of_the_highest_filled_state_percent": {"Cl 3p": 88, "O 2p": 9, "La 5d": 1, "La 4f": 1, "the rest": 1}, "shares_of_the_lowest_empty_state_percent": {"La 4f": 94, "La 5d": 3, "B 2p": 1, "the rest": 1}}, "ground_state": {"method": "r²SCAN", "program": "our DFT code", "energy_above_hull_meV_per_atom": 0, "magnetic_order": "none"}, "run_times": {"this_property": ["Our DFT code, r²SCAN single point with density of states (16 atoms, 72 k-points, 882-point k-mesh for the density of states): 86 s on 16 vCPUs (Intel Xeon)."]}}